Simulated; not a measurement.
{"formula": "Ir2Cu", "space_group": "P-3m1", "property": "Mössbauer parameters", "of": {"nucleus": "193Ir"}, "method": {"name": "r²SCAN", "program": "dft", "known_error": "These runs use's own PAW data, which differ from the ground state's."}, "notes": ["Spin–orbit coupling is left out, which can move the gradients at and beside Ir. In our tests it moved some heavy elements' by next to nothing, and Bi's in Bi₂Se₃ by over half."], "structure": {"cell": {"a": 2.693, "c": 6.442}, "sites": [["Ir", "2d", "1/3", "2/3", 0.3303], ["Cu", "1a", 0, 0, 0]], "relaxed_in": "r²SCAN", "starting_structure": "a calculated one from the Alexandria database"}, "values": {"sites": {"Ir": {"isomer_shift_mm_per_s": 0.18, "quadrupole_splitting_mm_per_s": 0.4, "Vzz_1e21_V_per_m2": 2.58, "asymmetry": 0, "Vzz_axis": "along c"}}}, "ground_state": {"method": "r²SCAN", "program": "dft", "energy_above_hull_meV_per_atom": 63, "magnetic_order": "none"}, "notes_on_the_results": {"notes": ["The parameters are for atoms at rest. Velocities are for the γ ray of 73 keV. The splitting has the sign of eQVzz, for the ground level's tabulated quadrupole moment Q of +751 mb (Stone, IAEA, INDC(NDS)-0833, 2021).", "At Ir, a coarser mesh of k-points changes the quadrupole splitting by 0.06 mm/s.", "By Löwdin's projections in the DFT code, Ir's d orbitals hold 7.93 electrons, and dxy + dx²−y² − (dxz + dyz)/2 − dz² is −0.13, with z along the axis of Vzz. These counts move charge from anions to cations, so they compare only between sites with like neighbours, and to about 0.03 electron. A positive imbalance makes Vzz more positive, but uneven p orbitals, which aren't counted, often outweigh it.", "The isomer shift is against Ir metal, from the density at the nucleus by a straight line that is fitted to the measured shifts of 7 sites. So few sites make the known error itself unsure, and five of them are complex ions, which we calculated in salts of our own choice."]}, "run_times": {"this_property": ["r²SCAN single point with electric field gradients (3 atoms, 24,696 k-points): 1.9 min on 4 vCPUs (Intel Xeon).", "r²SCAN single point with electric field gradients on a coarser k-mesh as a check (3 atoms, 11,700 k-points): 92 s on 4 vCPUs (Intel Xeon).", "r²SCAN single point (3 atoms, 6,468 k-points): 22 s on 4 vCPUs (Intel Xeon).", "Together these used 15 vCPU-minutes."]}}